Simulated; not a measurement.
{"formula": "OsAl2", "space_group": "I4/mmm", "property": "relaxed structure and ground state", "method": {"name": "r²SCAN-L", "program": "VASP 6.6.1", "in_general": "The crystal is relaxed with density functional theory in VASP, a plane-wave PAW code, using r²SCAN-L, a meta-GGA functional that takes the density's Laplacian in place of the orbitals' kinetic energy, with spin. DFT starts from a learned potential's guess (PET-MAD or PET-OMat) where that lies near the starting structure, and from the starting structure too where the guess goes far. A few collinear magnetic orders are tried wherever a moment survives, and the relaxation keeps the starting symmetry unless such an order lowers it. All this is at 0 K, for perfectly ordered crystals, without zero-point energy, spin–orbit coupling, a Hubbard U or long-range dispersion forces. VASP gives the energies, forces and stresses, and our own optimiser moves the atoms and the cell, with the stress corrected for the finite cutoff. With moments it converges badly in VASP at these settings. In our tests on 16 small magnets a tenth of its runs failed, and only four crystals had a result after four or more hours on 16 CPUs. Four elements that it doesn't take here converged in it to energies that seem too low by over 0.1 eV per atom, and a compound could do the same.", "caveats": ["In our tests this functional took one or more elements, which it isn't run on, to energies that seem too low by over 0.1 eV per atom. A compound could do the same."]}, "values": {"volume_Å3_per_atom": 13.84, "density_g_per_cm3": 9.77, "formation_energy_eV_per_atom": -0.589, "band_gap_eV": 0.38, "least_direct_gap_eV": 1.32, "magnetic_order": "none"}, "structure": {"cell": {"a": 3.167, "c": 8.279}, "sites": [["Os", "2a", 0, 0, 0], ["Al", "4e", 0, 0, 0.3379]], "relaxed_in": "r²SCAN-L", "starting_structure": "a calculated one from the Materials Project", "before_relaxation": {"space_group": "I4/mmm", "cell": {"a": 3.155, "c": 8.303}, "sites": [["Os", "2a", 0, 0, 0], ["Al", "4e", 0, 0, 0.3387]]}}, "notes_on_the_results": {"notes": ["Relaxed OsAl₂: space group I4/mmm, 3 atoms in the primitive cell, 13.84 Å³ per atom, 9.77 g/cm³", "Neighbours: Os has 10 Al (8 at 2.61 and 2 at 2.80 Å) and 4 Os at 3.17 Å. Al has 5 Os (4 at 2.61 and 1 at 2.80 Å) and 5 Al (4 at 2.67 and 1 at 2.68 Å).", "Formation energy: −0.589 eV per atom, from hcp Os (space group P6_3/mmc) and fcc Al (space group Fm-3m).", "Magnetism: no moments survive from a start with parallel spins.", "Band gap (r²SCAN-L): 0.38 eV, indirect, from a point near k = (0.22, 0.22, 0) to a point near k = (0.31, 0.31, 1). The least direct gap is 1.32 eV, at a point near k = (0.5, 0.37, 0.48). Here k is in the reciprocal axes of the conventional cell."]}, "run_times": {"this_calculation": ["VASP, r²SCAN-L single point, 2 runs (3 atoms): 57 s (512 k-points) and 76 s (128 k-points, spin-polarised, light settings) on 4 vCPUs (AMD EPYC).", "The learned potential PET-OMat, finite-difference Hessian to precondition DFT's relaxation (3 atoms): 9 s on 4 vCPUs (AMD EPYC).", "VASP, r²SCAN-L relaxation (3 atoms, 200 k-points, 4 steps): 1.8 min on 4 vCPUs (AMD EPYC).", "VASP, r²SCAN-L single point with band energies (3 atoms, 512 k-points, bands at 384 k-points): 2.4 min on 4 vCPUs (AMD EPYC).", "Together these used 26 vCPU-minutes."]}}